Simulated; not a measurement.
{"formula": "AuInGeS3", "space_group": "Cmcm", "property": "spin–orbit splittings at the band edges", "method": {"name": "r²SCAN with spin–orbit coupling", "program": "dft", "known_error": "In our tests on 11 semiconductors with no atom heavier than tellurium, r²SCAN's split-off energies were typically 5% under the measured ones (in Carrier and Wei, arXiv:cond-mat/0403409), while its gaps are usually too narrow, and its spin splittings have had only one test against measurement (Sakano et al., arXiv:1205.3005)."}, "notes": ["The bands, and so the gap, were made self-consistent with spin–orbit coupling, with no atom moved.", "The crystal has an inversion, which with time reversal keeps every level twofold, so no band's spins are split.", "Coordinates of k are in the reciprocal axes of the conventional cell."], "values": {"r²SCAN_gap_without_the_coupling_eV": 0.91, "r²SCAN_gap_with_the_coupling_eV": 0.87, "valence_top_at": "near k = (0, 0, 0.25)", "conduction_bottom_at": "Γ", "valence_spin_splitting_meV": 0, "valence_spin_splitting_coefficient_α_eV_Å": 0, "conduction_spin_splitting_meV": 0, "conduction_spin_splitting_coefficient_α_eV_Å": 0}, "structure": {"cell": {"a": 3.762, "b": 13.667, "c": 10.082}, "sites": [["Au", "4c", 0, 0.3369, 0.25], ["In", "4a", 0, 0, 0], ["Ge", "4c", 0, 0.6808, 0.25], ["S", "4c", 0, 0.0597, 0.25], ["S", "8f", 0, 0.3684, 0.0223]], "relaxed_in": "r²SCAN", "starting_structure": "a calculated one from the Open Quantum Materials Database"}, "ground_state": {"method": "r²SCAN", "program": "dft", "energy_above_hull_meV_per_atom": 81, "magnetic_order": "none"}, "notes_on_the_results": {"notes": ["Without the coupling, neither edge is a threefold level that lies clear of the other bands, so no split-off energy is given.", "The remaining notes are on the crystal's structure and ground state.", "At its size, the gap in r²SCAN is typically 20 to 40% too narrow, by our tests, and can be under half the real one."]}, "run_times": {"this_property": ["r²SCAN+SOC single point with band energies (12 atoms, 81 k-points, with a search for the band edges over many further k-points): 20 s on 16 vCPUs (AMD EPYC)."]}}